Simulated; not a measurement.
{"what": "The passage of one Sr atom through monolayer 1H-MoTe₂ with one Mo vacancy.", "series": ["Metals through monolayer 1H-MoTe₂ with one Mo vacancy (the metal changes)", "Sr through openings in monolayer 1H-MoTe₂ (the opening changes)", "Sr through sheets with one metal vacancy (the sheet changes)"], "method": "Plane-wave PAW DFT in our DFT code, with a smooth cutoff about 450 eV, Gaussian smearing of 0.01 eV, a dipole correction and a search for lower electronic states at each minimum and top. Structures, and every value that names no other method, are from r²SCAN+rVV10 on Γ alone, at its own lattice constant. The values of HSE06+rVV10, rev-vdW-DF2, RPBE are single points at those structures, and not their own minima or saddles. HSE06's rVV10 has our DFT code's own fitted damping. RPBE has no dispersion. Each value under energies includes the change that r²SCAN+rVV10 gave on a Γ-centred 3×3 k-mesh. The periodic cell is neutral, with one guest, and the sheet free-standing, with no substrate, metal film or field. Energies are static, with no zero-point or thermal terms, and with collinear spin and no spin–orbit coupling.", "search": "The learned potential PET-MAD-S 1.6 proposed the structures: it dropped the atom on up to ten spots of each face (or of one, where they're alike) and put it at 16 random places in the sheet, all within 2.6 Å of the defect's middle, and relaxed 2 ways through, of which 1 had its minima relaxed in DFT. The minima and tops given here were then relaxed in r²SCAN+rVV10, with every atom free and the cell fixed, the tops by a climbing elastic band. The atom was also dropped into the widest channel in r²SCAN+rVV10 itself. The path is the lowest over all those hops, which may be joined through copies by symmetry. Hops that looked far lower than the highest weren't climbed. No path was tried on which the atom stays behind in place of one of the sheet's, so a lower route may exist.", "lab_check": "The barriers are unchecked, as we found no measured one for a metal's passage through a known opening. Against related measurements, mostly on supported sheets or bulk crystals, r²SCAN+rVV10 missed two of our marks. Taking a top under the free atom's energy plus 0.3 eV as passable, it gave 4 of 5 reported outcomes (3 of them inferred with DFT's help), but not the only one that was blocked, Au at bilayer silica. For K on graphene it gave a binding 46% (0.46 eV) stronger, and a height just over 7% lower, than those on graphite, against marks of 25% and 7%. It met our marks on 6 bond lengths in graphene's holes (1.2% off on average; 4 are EXAFS fits of N-doped carbon powders) and on adatoms' sites and magnetism (5 of 6 right, but not Co's site).", "known_errors": "The search can miss a lower path or minimum. A second one, with other random starts and twice the effort, moved 5 of 58 random cases' barriers by over 0.1 eV: one down by 0.4 eV (53%), and four up by 8 to 14%. Another learned potential led DFT to a barrier over 0.1 eV lower in 2 of 27 (by 4 to 5%), and to such a deeper minimum in 1 of 28 (by 7% of its binding). Cells about twice as large moved 10 barriers by 0.05 eV on average (1.5% of their mean, but 45% of the smallest), and their binding energies by up to 7%, though the cases that depend most on the k-mesh weren't among them. In 4 cases VASP, on the same structures, differed by up to 0.02 eV in the barrier (at most 8%) and up to 0.13 eV in the binding energy (29% of that one).", "definitions": "A minimum counts if the guest has pulled none of the sheet's atoms from its place and lies within 3.4 Å of the defect's axis, or else only where no other was found. A landing is the lowest such one that an atom dropped from that side relaxed into, which can lie within the sheet, or at which the proposed paths stopped at over 2.3 Å from the middle on that side, if the way from there has the same top. A barrier is the path's top over that landing, so it leaves out the energy to get away again afterwards. The binding energy is the free atom's and the empty sheet's, less that of the deepest minimum that counts, which needn't lie on the path. A height is over the sheet's middle plane, as that lies about the atom. The solid metal is fcc Sr.", "empty_sheet": {"cell": "Te42Mo20", "unstrained_lattice_constant_A": 3.54, "faces_are_alike": true, "widest_straight_channel_radius_to_the_nuclei_A": 2.06, "cell_moment_muB": {"r²SCAN+rVV10": 4.0, "HSE06+rVV10": 4.0, "rev-vdW-DF2": 4.0, "RPBE": 4.0}, "highest_filled_and_lowest_empty_level_from_the_upper_vacuum_eV": {"r²SCAN+rVV10": [-4.87, -4.43], "HSE06+rVV10": [-5.09, -4.28]}, "about": "This is the lowest form that was found from starts near the plain cut. One whose atoms have hopped to other sites could be lower.", "largest_move_as_the_opening_relaxed_A": 0.32}, "free_atom_moment_muB": {"r²SCAN+rVV10": 0.0, "HSE06+rVV10": 0.0, "rev-vdW-DF2": 0.0, "RPBE": 0.0}, "outcome": "A trap lies on the path, out of which the atom has to climb about 2.3 eV in r²SCAN+rVV10, more than the barrier from above. In r²SCAN+rVV10 the opening holds the atom 2.9 eV more tightly than the perfect sheet does, so getting away costs more than passing.", "energies": {"barrier_from_above_eV": {"r²SCAN+rVV10": 1.24, "HSE06+rVV10": 1.12, "rev-vdW-DF2": 1.25, "RPBE": 1.3}, "binding_energy_eV": {"r²SCAN+rVV10": 4.29, "HSE06+rVV10": 4.36, "rev-vdW-DF2": 3.7, "RPBE": 3.06}, "top_over_the_free_atom_eV": {"r²SCAN+rVV10": -1.96, "HSE06+rVV10": -2.08, "rev-vdW-DF2": -1.42, "RPBE": -0.9}, "top_over_the_deepest_minimum_eV": {"r²SCAN+rVV10": 2.33, "HSE06+rVV10": 2.28, "rev-vdW-DF2": 2.28, "RPBE": 2.16}, "deepest_minimum_over_the_solid_metal_eV": {"r²SCAN+rVV10": -2.31}, "top_over_the_solid_metal_eV": {"r²SCAN+rVV10": 0.02}, "deepest_minimum_over_an_adatom_on_the_perfect_sheet_eV": {"r²SCAN+rVV10": -2.86, "HSE06+rVV10": -2.88, "rev-vdW-DF2": -2.78, "RPBE": -2.64}, "top_over_an_adatom_on_the_perfect_sheet_eV": {"r²SCAN+rVV10": -0.54, "HSE06+rVV10": -0.59, "rev-vdW-DF2": -0.49, "RPBE": -0.48}}, "agreement": {"barrier_from_above": "The 4 functionals span 0.18 eV (15% of r²SCAN+rVV10's value), and agree on the sign.", "binding_energy": "The 4 functionals span 1.30 eV (30% of r²SCAN+rVV10's value), and agree on the sign.", "top_over_the_free_atom": "The 4 functionals span 1.18 eV (60% of r²SCAN+rVV10's value), and agree on the sign."}, "landing_from_above": {"height_A": 3.84, "nearest_neighbours_A": {"Te": [3.04, 3.04, 3.08]}, "guest_hirshfeld_moment_muB": 0.02, "guest_bader_charge_e": 1.44, "largest_move_of_a_sheet_atom_A": 0.36, "cell_moment_muB": {"r²SCAN+rVV10": 2.0, "HSE06+rVV10": 0.0, "rev-vdW-DF2": 2.0, "RPBE": 2.0}, "about_the_moments": "On the finer k-mesh r²SCAN+rVV10 gives the cell 0.0 μB, so these moments, and the splitting of any levels, come partly from the coarser one.", "highest_filled_and_lowest_empty_level_from_the_upper_vacuum_eV": {"r²SCAN+rVV10": [-3.72, -3.43], "HSE06+rVV10": [-4.06, -3.4]}}, "deepest_minimum": {"height_A": -0.0, "nearest_neighbours_A": {"Te": [3.04, 3.04, 3.05, 3.06, 3.06, 3.06], "Mo": [3.69]}, "guest_hirshfeld_moment_muB": 0.07, "guest_bader_charge_e": 1.28, "largest_move_of_a_sheet_atom_A": 0.62, "cell_moment_muB": {"r²SCAN+rVV10": 2.0, "HSE06+rVV10": 2.0, "rev-vdW-DF2": 2.0, "RPBE": 2.0}, "highest_filled_and_lowest_empty_level_from_the_upper_vacuum_eV": {"r²SCAN+rVV10": [-5.09, -4.83], "HSE06+rVV10": [-5.37, -4.73]}}, "top_of_the_path": {"height_A": 2.22, "nearest_neighbours_A": {"Te": [2.89, 2.93, 2.94]}, "guest_hirshfeld_moment_muB": 0.0, "guest_bader_charge_e": 1.41, "largest_move_of_a_sheet_atom_A": 1.36, "cell_moment_muB": {"r²SCAN+rVV10": 2.0, "HSE06+rVV10": 2.0, "rev-vdW-DF2": 2.0, "RPBE": 2.0}, "highest_filled_and_lowest_empty_level_from_the_upper_vacuum_eV": {"r²SCAN+rVV10": [-4.48, -4.12], "HSE06+rVV10": [-4.72, -4.07]}, "energy_of_bending_the_sheet_alone_eV": 2.59}, "path": {"about": "From above to below, in r²SCAN+rVV10, without the finer mesh. Energies count from the landing from above, and the images' include the smearing's entropy.", "steps": [{"minimum_eV": 0.0, "height_A": 3.84, "nearest_neighbours_A": {"Te": [3.04, 3.04, 3.08]}}, {"hop": "climbed", "top_eV": 1.18, "images_height_A": [3.84, 3.67, 3.05, 2.22, 1.37, 0.78, 0.37, -0.0], "images_eV": [0.0, 0.17, 0.72, 1.18, 0.52, -0.52, -1.04, -1.16], "images_cell_moment_muB": [2.0, 2.0, 2.0, 2.0, 2.0, 2.0, 2.0, 2.0]}, {"minimum_eV": -1.16, "height_A": -0.0, "nearest_neighbours_A": {"Te": [3.04, 3.04, 3.05, 3.06, 3.06, 3.06], "Mo": [3.69]}}, {"hop": "a copy of another by symmetry", "top_eV": 1.18, "images_height_A": [0.0, -0.37, -0.78, -1.37, -2.22, -3.05, -3.67, -3.84], "images_eV": [-1.16, -1.04, -0.52, 0.52, 1.18, 0.72, 0.17, 0.0], "images_cell_moment_muB": [2.0, 2.0, 2.0, 2.0, 2.0, 2.0, 2.0, 2.0]}, {"minimum_eV": 0.0, "height_A": -3.84, "nearest_neighbours_A": {"Te": [3.04, 3.04, 3.08]}}], "crosses_this_far_from_the_axis_A": 0.0}, "structures": {"about": "Cartesian positions in Å, from r²SCAN+rVV10, of the guest and of 24 of the sheet's atoms about its way.", "cell": [[15.928, 3.065, 0.0], [-10.619, 12.261, 0.0], [0.0, 0.0, 18.0]], "empty": ["Te 1.80 -1.00 1.67", "Te 1.80 -1.00 -1.67", "Mo -1.86 3.22 0.00", "Te 0.00 1.91 1.51", "Te 0.00 1.90 -1.51", "Mo 3.71 -0.03 0.00", "Te 5.37 -1.05 1.85", "Te 5.37 -1.05 -1.85", "Mo 1.85 3.23 0.00", "Te 3.54 2.03 1.79", "Te 3.54 2.03 -1.79", "Te -3.57 -4.09 1.83", "Te -3.57 -4.09 -1.83", "Mo -1.83 -3.14 0.00", "Te 0.00 -4.06 1.80", "Te 0.00 -4.06 -1.80", "Mo -3.72 -0.03 0.00", "Te -1.80 -1.00 1.67", "Te -1.80 -1.00 -1.67", "Te -3.55 2.03 1.79", "Te -3.55 2.03 -1.79", "Mo 1.83 -3.14 0.00", "Te 3.58 -4.09 1.83", "Te 3.57 -4.09 -1.83"], "landing_from_above": ["Sr 0.01 0.06 3.88", "Te 2.01 -1.13 1.93", "Te 1.77 -0.97 -1.58", "Mo -1.84 3.22 -0.05", "Te -0.01 1.94 1.44", "Te -0.02 2.09 -1.80", "Mo 3.70 -0.04 0.02", "Te 5.40 -1.04 1.84", "Te 5.36 -1.04 -1.83", "Mo 1.83 3.21 -0.06", "Te 3.51 2.05 1.76", "Te 3.54 2.01 -1.81", "Te -3.59 -4.14 1.84", "Te -3.54 -4.07 -1.80", "Mo -1.83 -3.12 0.07", "Te 0.01 -4.07 1.83", "Te 0.01 -4.02 -1.74", "Mo -3.71 -0.06 0.03", "Te -2.01 -1.12 1.94", "Te -1.74 -0.94 -1.56", "Te -3.52 2.05 1.76", "Te -3.55 2.00 -1.78", "Mo 1.85 -3.13 0.07", "Te 3.61 -4.14 1.84", "Te 3.55 -4.08 -1.80"], "deepest_minimum": ["Sr -0.02 -0.01 0.00", "Te 2.06 -1.20 1.89", "Te 2.06 -1.20 -1.90", "Mo -1.81 3.26 0.00", "Te 0.00 2.39 1.89", "Te 0.00 2.39 -1.89", "Mo 3.73 -0.12 0.00", "Te 5.42 -1.07 1.85", "Te 5.42 -1.07 -1.85", "Mo 1.75 3.33 0.00", "Te 3.46 2.01 1.73", "Te 3.46 2.01 -1.73", "Te -3.61 -4.15 1.83", "Te -3.62 -4.15 -1.83", "Mo -1.91 -3.17 0.00", "Te 0.01 -4.03 1.76", "Te 0.01 -4.03 -1.76", "Mo -3.72 -0.09 0.00", "Te -2.06 -1.19 1.92", "Te -2.06 -1.19 -1.92", "Te -3.50 2.00 1.76", "Te -3.50 2.00 -1.76", "Mo 1.94 -3.20 0.00", "Te 3.64 -4.18 1.83", "Te 3.64 -4.18 -1.83"], "top_of_the_path": ["Sr 0.23 -0.19 2.60", "Te 2.76 -1.59 2.44", "Te 1.53 -0.89 -0.83", "Mo -1.89 3.23 -0.02", "Te -0.07 2.67 1.95", "Te -0.02 2.10 -1.61", "Mo 3.80 -0.09 0.26", "Te 5.68 -1.08 1.88", "Te 5.28 -1.04 -1.77", "Mo 1.77 3.28 0.02", "Te 3.47 2.10 1.85", "Te 3.41 1.90 -1.66", "Te -3.68 -4.23 1.79", "Te -3.51 -4.08 -1.89", "Mo -1.92 -3.17 0.08", "Te -0.04 -4.07 1.89", "Te 0.08 -3.92 -1.63", "Mo -3.76 0.00 -0.01", "Te -2.43 -1.29 2.02", "Te -1.78 -1.00 -1.52", "Te -3.58 2.05 1.75", "Te -3.51 2.00 -1.86", "Mo 2.01 -3.26 0.27", "Te 3.80 -4.39 1.89", "Te 3.55 -4.07 -1.77"]}, "run_times": ["relaxation with r²SCAN+rVV10 in our DFT code (3 atoms): 9 s on 8 vCPUs (AMD EPYC).", "starting structures, relaxed by the learned potential PET-MAD-S 1.6 (62 atoms): 40 s on 4 vCPUs (AMD EPYC).", "r²SCAN+rVV10 relaxations in our DFT code, with searches for lower electronic states, 27 runs (62 to 63 atoms): 270 to 4,508 s each on 16 vCPUs (AMD EPYC, AMD EPYC 9755, Intel Xeon).", "a search for resting places and paths, by the learned potential PET-MAD-S 1.6 (63 atoms): 247 s on 8 vCPUs (AMD EPYC).", "r²SCAN+rVV10 climbing elastic band in our DFT code, with a search for lower electronic states at its top (63 atoms): 2,628 s on 16 vCPUs (AMD EPYC 9755).", "single points in our DFT code, with searches for lower electronic states, by r²SCAN+rVV10, rev-vdW-DF2, RPBE, 5 runs (1 to 63 atoms): 79 to 3,519 s each on 16 vCPUs (AMD EPYC, AMD EPYC 9755, Intel Xeon).", "HSE06+rVV10 single point in our DFT code, started from r²SCAN+rVV10's, with searches for lower electronic states, 3 runs (63 atoms): 79 to 132 s each on one H100.", "single points in our DFT code, with searches for lower electronic states, by r²SCAN+rVV10 (62 atoms): 765 s on 16 vCPUs (AMD EPYC 9755).", "HSE06+rVV10 single point in our DFT code, started from r²SCAN+rVV10's, with searches for lower electronic states, 2 runs (1 to 62 atoms): 13 to 86 s each on one H200.", "r²SCAN+rVV10 relaxation of the solid metal in our DFT code (1 atoms): 110 s on 8 vCPUs (AMD EPYC)."]}